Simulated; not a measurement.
{"formula": "Yb2Ni21B6", "space_group": "Fm-3m", "property": "relaxed structure and formation energy", "method": {"name": "r²SCAN", "program": "dft", "known_error": "On magnetic metals in our tests, it missed measured formation enthalpies by 0.08 eV per atom and volumes by 2% on average. Its competing phases and elements may have used any of our builds. Put on one zero, their energies agreed within 0.13 meV per atom in nine of ten, but about one magnetic run in fifty ended in another state."}, "notes": ["A learned potential took the relaxation's first steps, and DFT finished it. No distortion of lower symmetry was looked for, except any that an order of spins or orbitals brings, so the crystal may be unstable against one.", "The values with spin–orbit coupling rest on a further run, with no atom moved and the spins started along c. All the others leave it out.", "The hull is built from a list of measured and predicted phases of these elements, in the same method. Most of those were relaxed by a learned potential and then loosely by DFT, which in a few left the potential's cell as it was.", "In our tests the cohesive energies of 22 transition metals missed by 0.4 eV per atom on average, and a compound carries its elements' errors in proportion.", "The states at the Fermi level are averaged over about 0.1 eV.", "A label such as Ni1 counts that element's sites, in the structure's order.", "The formation energy is relative to fcc Yb, ferromagnetic fcc Ni and α-rhombohedral B.", "Our list of phases has no other structure of this formula, so none was compared.", "r²SCAN binds trivalent Yb too weakly, by about 0.6 eV for each Yb atom beyond its usual error, and divalent YbCl₂ by 0.4, in our tests against measurement. It also puts Yb's filled 4f levels too high, which narrows the gap of a compound of divalent Yb or closes it.", "r²SCAN can give a metal moments that are too large, or that the real one lacks, and can choose the wrong order."], "caution": "Some of these results are doubtful; see the notes after them.", "structure": {"cell": {"a": 10.556}, "sites": [["Yb", "8c", 0.25, 0.25, 0.25], ["Ni", "4a", 0, 0, 0], ["Ni", "32f", 0.3876, 0.3876, 0.3876], ["Ni", "48h", 0, 0.1681, 0.1681], ["B", "24e", 0.2712, 0, 0]], "relaxed_in": "r²SCAN", "before_relaxation": {"source": "a calculated one from the Materials Project", "space_group": "Fm-3m", "cell": {"a": 10.568}, "sites": [["Yb", "8c", 0.25, 0.25, 0.25], ["Ni", "4a", 0, 0, 0], ["Ni", "32f", 0.3859, 0.3859, 0.3859], ["Ni", "48h", 0, 0.1685, 0.1685], ["B", "24e", 0.2714, 0, 0]]}}, "values": {"formation_energy_eV_per_atom": -0.28, "energy_above_hull_meV_per_atom": 16, "cohesive_energy_eV_per_atom": 5.07, "band_gap_eV": 0.0, "states_at_fermi_level_per_eV_per_atom": 0.84, "unenhanced_sommerfeld_coefficient_mJ_per_K2_per_mol_of_atoms": 1.99, "density_g_per_cm3": 9.28, "volume_Å3_per_atom": 10.14, "magnetic_order": "ferromagnetic", "kind_of_order_is_decided_in_this_method": false, "net_moment_μB_per_formula_unit": 2.6, "formation_energy_with_spin_orbit_eV_per_atom": -0.287, "band_gap_with_spin_orbit_eV": 0.0, "states_at_fermi_level_with_spin_orbit_per_eV_per_atom": 1.11, "dimensions_of_bonding": 3, "is_polar": false, "nearest_neighbours_Å": {"Ni–B": 2.08, "Ni–Ni": 2.37, "Yb–Ni": 2.52}, "neighbours": {"Yb": "16 Ni (4 at 2.52 and 12 at 2.91 Å)", "Ni1": "12 Ni at 2.51 Å", "Ni2": "3 B at 2.08 Å, 9 Ni (3 at 2.37 and 6 at 2.67 Å) and 1 Yb at 2.52 Å", "Ni3": "2 B at 2.08 Å (153° apart), 10 Ni (1 at 2.44, 5 at 2.51 and 4 at 2.67 Å) and 2 Yb at 2.91 Å", "B": "8 Ni at 2.08 Å [BNi₈ square antiprism]"}, "lowest_mixture_of_other_formulas": [{"formula": "Ni3B", "space_group": "Pnma", "share_of_atoms": 0.552, "formation_energy_eV_per_atom": -0.241, "structure_is_from": "the Materials Project"}, {"formula": "YbNi4B", "space_group": "P6/mmm", "share_of_atoms": 0.414, "formation_energy_eV_per_atom": -0.393, "structure_is_from": "the Materials Project"}, {"formula": "Ni", "share_of_atoms": 0.035}], "energy_above_that_mixture_meV_per_atom": 16}, "notes_on_the_results": {"notes": ["The relaxed crystal is itself among the listed phases, one from the Materials Project, and the Materials Project or the COD lists a sample in its space group.", "The magnetic order is undecided, since the lowest states are too close to rank with confidence.", "Spin–orbit coupling's change in the states at the Fermi level is so large that it may come from a sharp peak in the density of states, and is then unreliable."]}, "run_times": {"relaxation_and_ground_state": ["r²SCAN single point (29 atoms, 3×3×3 k-mesh, spin-polarised): 2.0 min on 4 vCPUs (Intel Xeon).", "r²SCAN single point (29 atoms, 5×5×5 k-mesh, spin-polarised, light settings): 2.9 min on 16 vCPUs (AMD EPYC).", "r²SCAN single point (29 atoms, 8×8×8 k-mesh, spin-polarised): 11 min on 32 vCPUs (Intel Xeon).", "r²SCAN relaxation (29 atoms, 5×5×5 k-mesh, spin-polarised, 6 steps): 5.6 min on 16 vCPUs (Intel Xeon).", "r²SCAN single point, 4 runs (29 atoms, light settings): from 13 s (5×5×5 k-mesh) to 30 s (128 k-points, spin-polarised) on 4 vCPUs (Intel Xeon), summing to 98 s.", "r²SCAN single point, 7 runs (spin-polarised): from 18 s (29 atoms, 7×7×7 k-mesh) to 2.7 min (58 atoms, 256 k-points) on 16 vCPUs, summing to 7.5 min.", "r²SCAN single point, with its SCF unconverged (29 atoms, 5×5×5 k-mesh, spin-polarised, light settings): 14 min on 4 vCPUs (Intel Xeon).", "r²SCAN single point, with its SCF unconverged (29 atoms, 8×8×8 k-mesh, spin-polarised): 5.4 min on 16 vCPUs (AMD EPYC).", "r²SCAN single point with band energies (29 atoms, 8×8×8 k-mesh, bands at 47 k-points, spin-polarised): 30 min on 16 vCPUs (Intel Xeon).", "r²SCAN single point with density of states (29 atoms, 4×4×4 k-mesh, 8×8×8 k-mesh for the density of states, spin-polarised): 19 s on 16 vCPUs (Intel Xeon).", "r²SCAN+SOC single point with density of states, with its SCF unconverged (29 atoms, 4×4×4 k-mesh, 8×8×8 k-mesh for the density of states): 9.0 min on 16 vCPUs (AMD EPYC).", "r²SCAN+SOC single point with density of states (29 atoms, 4×4×4 k-mesh, 8×8×8 k-mesh for the density of states): 29 min on 16 vCPUs (AMD EPYC).", "Together these used 31 vCPU-hours."]}}